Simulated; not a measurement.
{"formula": "SnTeSe4", "space_group": "C2/m", "property": "electric field gradients and quadrupole couplings", "method": {"name": "r²SCAN+rVV10", "program": "dft", "known_error": "In our tests on 74 crystals, 83 quadrupole couplings of various elements lay typically 10% from the measured ones, and within 25% four times in five, though small ones can be far off."}, "notes": ["The gradients are for atoms at rest. Vzz is the tensor's principal value of largest size. A site's number counts its element's sites in the structure's order.", "Spin–orbit coupling is left out, which can move the gradients at and beside Sn and Te. In our tests it moved some heavy elements' by next to nothing, and Bi's in Bi₂Se₃ by over half."], "caution": "Some of these results are doubtful; see the notes after them.", "values": {"sites": {"Sn": {"Vzz_1e21_V_per_m2": 0.4, "asymmetry": 0.74}, "Te": {"Vzz_1e21_V_per_m2": 2.55, "asymmetry": 0.75}, "Se1": {"Vzz_1e21_V_per_m2": -5.06, "asymmetry": 0.82, "Vzz_axis": "at 17° to its shortest bond (to Sn)"}, "Se2": {"Vzz_1e21_V_per_m2": -8.21, "asymmetry": 0.21, "Vzz_axis": "at 46° to its shortest bond (to Sn)"}}}, "structure": {"cell": {"a": 12.688, "b": 3.883, "c": 6.71, "beta": 100.12}, "sites": [["Sn", "2a", 0, 0, 0], ["Te", "2d", 0, 0.5, 0.5], ["Se", "4i", 0.1316, 0, 0.3676], ["Se", "4i", 0.3716, 0, 0.114]], "relaxed_in": "r²SCAN+rVV10", "starting_structure": "a calculated one from the Open Quantum Materials Database"}, "ground_state": {"method": "r²SCAN+rVV10", "program": "dft", "energy_above_hull_meV_per_atom": 15, "magnetic_order": "none"}, "notes_on_the_results": {"notes": ["By Löwdin's projections, Se1's p orbital along the axis of Vzz holds 1.51 electrons, and the two across it 1.45 each on average; Se2's p orbital along the axis of Vzz holds 1.55 electrons, and the two across it 1.43 each on average. These counts move charge from anions to cations, so they compare only between sites with like neighbours, and to about 0.03 electron. In our tests an imbalance of under 0.2 electron followed the gradient poorly.", "Where the asymmetry is near 1, Vzz's sign and axis say little.", "The remaining notes are on the crystal's structure and ground state.", "The crystal's relaxation began in space group P-1 with 6 atoms in the primitive cell, and ended within 0.03 Å of the higher symmetry of space group C2/m.", "In r²SCAN+rVV10, a gap as narrow as this crystal's is often half the real one, or less."]}, "run_times": {"this_property": ["r²SCAN+rVV10 single point with electric field gradients (6 atoms, 264 k-points): 9 s on 16 vCPUs (AMD EPYC).", "r²SCAN+rVV10 single point (6 atoms, 264 k-points): 14 s on 16 vCPUs (AMD EPYC).", "Together these used 6.1 vCPU-minutes."]}}